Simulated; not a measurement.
{"material": "amorphous Hf₀.₆Zr₀.₄O₂ on GaAs", "family": "amorphous insulators on silicon, germanium and other cubic channels", "design": {"channel": "GaAs", "host": "Hf", "guest": "Zr", "share": 0.4, "nitrogen": 0}, "what": "one periodic stack of amorphous Hf₀.₆Zr₀.₄O₂ and GaAs(001), with two interfaces", "formula": "Ga48Hf25Zr17As40O96", "method": "A stack is periodic, with two abrupt interfaces on GaAs(001), and has no native oxide, interlayer, hydrogen or fixed charge. Both of the channel's faces end in Ga. The insulator has just enough extra anions to take the electrons of the faces' cut bonds. The insulator was melted and quenched between the faces by the learned potential PET-MAD, with every mass set to 25 u, under restraints that keep the channel whole, its back bonds free of anions, the anions apart and the film unpolarised. Then r²SCAN relaxed it for up to about eight steps at one k-point, with the channel's inner planes held, and lined up the two sides by the potentials at their atoms. The insulator's edges are medians over 6 cells of the glass alone, which PET-MAD quenched and r²SCAN relaxed. They are from PBE0 with 1/ε∞ of exact exchange, in one snapshot of PET-MAD's zero-point and 300 K vibrations. The channel's edges are HSE06's at r²SCAN's lattice, with the valence edge raised as spin–orbit coupling raises r²SCAN's. The code is our DFT code, but for the channel's lattice and spin–orbit shift and the glass's ε∞, which are VASP's.", "check_against_measurements": {"summary": "This method failed its check, against internal photoemission from one group on 12 channels and photoemission from seven groups on silicon. Between channels, a change in the insulator's conduction edge over the channel's valence edge was 0.68 eV off (root mean square), where 0.5 was allowed and predicting no change gives 0.70. A change of insulator was 0.69 eV off for electrons, against 0.64, and 0.87 for holes, against 0.92. Without silica, both were about twice as far off as predicting no change. Against internal photoemission, the conduction edges of insulators other than silica lay 0.5 eV too low on silicon, on average, and 0.5 eV too high on germanium. Barriers for holes were 0.7 eV too high on average, and Al₂O₃'s and HfO₂'s on silicon 0.9 to 2.3 eV too high. Nine of the alloy channels weren't compared, SiGe among them. The channel's gap, which the barrier for electrons subtracts, is unchecked, as are the density, the permittivity and the bonds.", "properties": {}}, "caveats": ["The potential feels no long-range field, and it sets where the ions near the interface end up, and so the interface's dipole. Melting eight pairs again in r²SCAN moved their mean barriers by up to 0.7 eV, and the standard errors leave that out.", "A stack has a gap if r²SCAN gives it over 0.3 eV at its one k-point. The others are averaged in, and the mean is unsound if they are the majority.", "By our own rule, a cell is partly crystallised if its cations' strongest Bragg peak is over half a perfect crystal's. Glassy ones have 0.15 to 0.4 of it, and some lie between.", "The hybrid's gaps of these glasses can miss those of real films by about 2 eV either way. Silica's is 9.9 eV against a measured 8.9 (Afanas'ev and Stesmans, 2000)."], "this_stack": {"electron_barrier_ev": 1.404, "hole_barrier_ev": 3.162, "r2scan_gap_at_one_k_point_ev": 1.704}, "mean_of_all_stacks": {"electron_barrier_ev": 1.793, "hole_barrier_ev": 2.772, "percent_with_a_gap": 100.0}, "partly_crystallised": false, "strongest_bragg_peak_of_the_cations": 0.239, "mean_atom_of_the_channel_faces": {"bonds_to_insulator_anions": 2.188, "bonds_to_insulator_cations": 0.0, "bonds_along_the_face": 0.0, "share_with_under_four_bonds": 0.0}, "largest_force_left_ev_angstrom": 0.059, "quench_ps": 13.8, "structure_from_learned_potential": {"lattice_angstrom": [[11.336, 0.0, 0.0], [0.0, 11.336, 0.0], [0.0, 0.0, 30.993]], "sites_fractional": [["Ga", 0.9765, 0.9624, 0.4639], ["Ga", 0.262, 0.2671, 0.4614], ["Ga", 0.016, 0.52, 0.45], ["Ga", 0.2601, 0.7555, 0.4628], ["Ga", 0.5025, 0.9859, 0.4665], ["Ga", 0.7377, 0.2503, 0.4563], ["Ga", 0.4762, 0.4907, 0.4525], ["Ga", 0.7447, 0.7822, 0.462], ["As", 0.129, 0.3734, 0.4111], ["As", 0.376, 0.121, 0.4196], ["As", 0.1275, 0.8759, 0.4167], ["As", 0.3686, 0.6309, 0.4101], ["As", 0.6273, 0.3856, 0.4112], ["As", 0.8788, 0.1236, 0.4171], ["As", 0.6235, 0.8868, 0.4106], ["As", 0.8618, 0.6322, 0.4151], ["Ga", 0.9986, 0.2474, 0.3674], ["Ga", 0.2505, 0.003, 0.3694], ["Ga", 0.0002, 0.7501, 0.369], ["Ga", 0.2492, 0.5003, 0.3646], ["Ga", 0.4987, 0.247, 0.3691], ["Ga", 0.7537, 0.0064, 0.3666], ["Ga", 0.5024, 0.7537, 0.3664], ["Ga", 0.753, 0.506, 0.3655], ["As", 0.125, 0.125, 0.3201], ["As", 0.375, 0.375, 0.3201], ["As", 0.125, 0.625, 0.3201], ["As", 0.375, 0.875, 0.3201], ["As", 0.625, 0.125, 0.3201], ["As", 0.875, 0.375, 0.3201], ["As", 0.625, 0.625, 0.3201], ["As", 0.875, 0.875, 0.3201], ["Ga", 0.0, 0.0, 0.2743], ["Ga", 0.25, 0.25, 0.2743], ["Ga", 0.0, 0.5, 0.2743], ["Ga", 0.25, 0.75, 0.2743], ["Ga", 0.5, 0.0, 0.2743], ["Ga", 0.75, 0.25, 0.2743], ["Ga", 0.5, 0.5, 0.2743], ["Ga", 0.75, 0.75, 0.2743], ["As", 0.125, 0.375, 0.2286], ["As", 0.375, 0.125, 0.2286], ["As", 0.125, 0.875, 0.2286], ["As", 0.375, 0.625, 0.2286], ["As", 0.625, 0.375, 0.2286], ["As", 0.875, 0.125, 0.2286], ["As", 0.625, 0.875, 0.2286], ["As", 0.875, 0.625, 0.2286], ["Ga", 0.0, 0.25, 0.1829], ["Ga", 0.25, 0.0, 0.1829], ["Ga", 0.0, 0.75, 0.1829], ["Ga", 0.25, 0.5, 0.1829], ["Ga", 0.5, 0.25, 0.1829], ["Ga", 0.75, 0.0, 0.1829], ["Ga", 0.5, 0.75, 0.1829], ["Ga", 0.75, 0.5, 0.1829], ["As", 0.125, 0.125, 0.1372], ["As", 0.375, 0.375, 0.1372], ["As", 0.125, 0.625, 0.1372], ["As", 0.375, 0.875, 0.1372], ["As", 0.625, 0.125, 0.1372], ["As", 0.875, 0.375, 0.1372], ["As", 0.625, 0.625, 0.1372], ["As", 0.875, 0.875, 0.1372], ["Ga", 0.9984, 0.0024, 0.0924], ["Ga", 0.259, 0.2418, 0.0916], ["Ga", 1.0, 0.5016, 0.0935], ["Ga", 0.2472, 0.7485, 0.0897], ["Ga", 0.503, 0.0003, 0.0895], ["Ga", 0.7499, 0.2443, 0.0887], ["Ga", 0.5007, 0.4996, 0.0891], ["Ga", 0.7465, 0.7529, 0.091], ["As", 0.1292, 0.3695, 0.0513], ["As", 0.3845, 0.1259, 0.0398], ["As", 0.1216, 0.8804, 0.0458], ["As", 0.3688, 0.6188, 0.0406], ["As", 0.6255, 0.3756, 0.0412], ["As", 0.8656, 0.1039, 0.044], ["As", 0.6288, 0.882, 0.0414], ["As", 0.8709, 0.6207, 0.0491], ["Ga", 0.0044, 0.2375, 0.0119], ["Ga", 0.2746, 0.9765, 0.9997], ["Ga", 0.9679, 0.7702, 0.0042], ["Ga", 0.2474, 0.4713, 0.999], ["Ga", 0.4867, 0.2758, 0.9909], ["Ga", 0.7521, 0.9775, 0.9783], ["Ga", 0.4901, 0.7612, 0.0003], ["Ga", 0.7868, 0.4658, 0.997], ["Zr", 0.3671, 0.1946, 0.7317], ["O", 0.2895, 0.5167, 0.8626], ["O", 0.029, 0.1865, 0.955], ["O", 0.99, 0.0109, 0.6238], ["O", 0.2322, 0.5096, 0.7845], ["Zr", 0.6377, 0.6616, 0.7038], ["O", 0.8344, 0.7426, 0.8138], ["O", 0.7045, 0.5886, 0.878], ["Hf", 0.2027, 0.9767, 0.7862], ["O", 0.5723, 0.7319, 0.9467], ["Hf", 0.3715, 0.1413, 0.8533], ["O", 0.0778, 0.5932, 0.7167], ["Hf", 0.6257, 0.116, 0.9023], ["O", 0.0566, 0.0676, 0.7836], ["O", 0.7845, 0.8357, 0.5801], ["O", 0.0505, 0.6313, 0.8089], ["O", 0.5042, 0.8078, 0.7013], ["O", 0.1907, 0.9913, 0.9477], ["O", 0.2796, 0.7043, 0.5238], ["O", 0.7802, 0.2954, 0.5148], ["Hf", 0.8993, 0.3838, 0.5504], ["O", 0.4359, 0.0426, 0.6984], ["Hf", 0.4874, 0.8087, 0.7913], ["Zr", 0.0622, 0.4871, 0.7712], ["O", 0.9283, 0.8641, 0.735], ["O", 0.6375, 0.7477, 0.5041], ["O", 0.9682, 0.1887, 0.8768], ["O", 0.4048, 0.8504, 0.4804], ["O", 0.016, 0.3679, 0.7167], ["O", 0.9071, 0.7052, 0.8935], ["O", 0.8513, 0.5886, 0.9572], ["O", 0.9498, 0.4203, 0.8937], ["O", 0.8712, 0.4734, 0.8047], ["O", 0.2347, 0.4667, 0.5566], ["O", 0.2886, 0.9981, 0.641], ["Zr", 0.6363, 0.9314, 0.5801], ["O", 0.7747, 0.1235, 0.9447], ["O", 0.5845, 0.2098, 0.7408], ["Hf", 0.4074, 0.4603, 0.8089], ["O", 0.7607, 0.0818, 0.5619], ["O", 0.1755, 0.947, 0.714], ["O", 0.4924, 0.5446, 0.6859], ["O", 0.7857, 0.9891, 0.8135], ["O", 0.3467, 0.1052, 0.7883], ["O", 0.3172, 0.7895, 0.888], ["O", 0.1948, 0.184, 0.7165], ["Hf", 0.1714, 0.8238, 0.9218], ["O", 0.6414, 0.9497, 0.9293], ["O", 0.6622, 0.3747, 0.6561], ["O", 0.8604, 0.8695, 0.4845], ["O", 0.9826, 0.2232, 0.5633], ["Zr", 0.0016, 0.1992, 0.7499], ["O", 0.2277, 0.4727, 0.655], ["O", 0.0535, 0.3211, 0.8002], ["O", 0.5115, 0.8088, 0.5813], ["O", 0.374, 0.86, 0.9722], ["O", 0.0762, 0.7144, 0.9626], ["Zr", 0.1299, 0.07, 0.6649], ["O", 0.591, 0.9514, 0.769], ["O", 0.8119, 0.6331, 0.7358], ["O", 0.4592, 0.5403, 0.596], ["O", 0.1508, 0.8263, 0.8137], ["Hf", 0.8721, 0.2716, 0.9306], ["O", 0.5409, 0.2332, 0.936], ["O", 0.6336, 0.7211, 0.7732], ["O", 0.3507, 0.3597, 0.9749], ["O", 0.6916, 0.6373, 0.6411], ["O", 0.12, 0.6341, 0.4716], ["Zr", 0.6366, 0.4839, 0.6097], ["Hf", 0.1342, 0.6035, 0.5341], ["Hf", 0.4753, 0.8618, 0.9094], ["O", 0.5766, 0.3532, 0.5635], ["Hf", 0.6308, 0.4287, 0.891], ["O", 0.5875, 0.4645, 0.8244], ["O", 0.3414, 0.8686, 0.7616], ["O", 0.918, 0.8027, 0.652], ["Hf", 0.9443, 0.7021, 0.7052], ["O", 0.7232, 0.8268, 0.7036], ["O", 0.1831, 0.2435, 0.5114], ["Zr", 0.7533, 0.7051, 0.926], ["Zr", 0.8607, 0.962, 0.6763], ["O", 0.6019, 0.1805, 0.4782], ["O", 0.2928, 0.7339, 0.6602], ["O", 0.572, 0.137, 0.8387], ["O", 0.0013, 0.4705, 0.5107], ["O", 0.7936, 0.5092, 0.5775], ["O", 0.2489, 0.2211, 0.8999], ["O", 0.4877, 0.5591, 0.5086], ["O", 0.1169, 0.6773, 0.8825], ["Hf", 0.9032, 0.3175, 0.8362], ["Hf", 0.3302, 0.8806, 0.6918], ["O", 0.9678, 0.1044, 0.6959], ["O", 0.4105, 0.3623, 0.7543], ["Zr", 0.0548, 0.4625, 0.6633], ["Hf", 0.7731, 0.8621, 0.7702], ["Hf", 0.5999, 0.9673, 0.7011], ["O", 0.5339, 0.8366, 0.8508], ["O", 0.7298, 0.3986, 0.944], ["Hf", 0.9353, 0.0552, 0.5641], ["O", 0.746, 0.2772, 0.8747], ["Hf", 0.1111, 0.1019, 0.9015], ["Hf", 0.4757, 0.7376, 0.5243], ["O", 0.7561, 0.0354, 0.7277], ["O", 0.4274, 0.27, 0.6727], ["Zr", 0.8605, 0.6898, 0.6022], ["O", 0.3825, 0.373, 0.4813], ["O", 0.0306, 0.0072, 0.5171], ["O", 0.9286, 0.5818, 0.6537], ["O", 0.6439, 0.4996, 0.7438], ["Hf", 0.317, 0.3931, 0.9086], ["O", 0.6956, 0.9865, 0.6453], ["O", 0.8389, 0.222, 0.7846], ["O", 0.4481, 0.0372, 0.8987], ["O", 0.8417, 0.8378, 0.9699], ["O", 0.4773, 0.4641, 0.9134], ["Zr", 0.4131, 0.4223, 0.5445], ["Hf", 0.3578, 0.5802, 0.6481], ["Zr", 0.5655, 0.3688, 0.7107], ["O", 0.0491, 0.9118, 0.888], ["Hf", 0.1632, 0.297, 0.5701], ["Zr", 0.232, 0.6577, 0.8284], ["O", 0.2212, 0.0419, 0.8508], ["Hf", 0.6865, 0.1163, 0.7871], ["O", 0.4065, 0.6491, 0.8043], ["O", 0.1878, 0.1969, 0.6241], ["O", 0.3508, 0.2713, 0.5756], ["O", 0.9113, 0.3599, 0.9876], ["Zr", 0.7277, 0.5741, 0.8002], ["Zr", 0.6252, 0.182, 0.5403], ["Hf", 0.0145, 0.5694, 0.9224], ["O", 0.394, 0.3191, 0.8491], ["O", 0.5639, 0.0011, 0.5232], ["O", 0.1749, 0.4866, 0.9433], ["O", 0.0307, 0.4079, 0.6003], ["O", 0.5308, 0.103, 0.5961], ["Hf", 0.9893, 0.7778, 0.8429], ["O", 0.0113, 0.6755, 0.57], ["Zr", 0.3847, 0.1556, 0.6248]]}, "structure_after_r2scan": {"lattice_angstrom": [[11.336, 0.0, 0.0], [0.0, 11.336, 0.0], [0.0, 0.0, 30.993]], "sites_fractional": [["Ga", 0.9777, 0.9644, 0.4624], ["Ga", 0.2635, 0.2662, 0.4605], ["Ga", 0.0178, 0.5203, 0.4492], ["Ga", 0.262, 0.7545, 0.4621], ["Ga", 0.5046, 0.985, 0.4659], ["Ga", 0.7388, 0.2506, 0.4553], ["Ga", 0.4776, 0.4894, 0.4519], ["Ga", 0.7462, 0.7815, 0.4602], ["As", 0.1298, 0.3732, 0.4107], ["As", 0.3769, 0.1199, 0.4191], ["As", 0.1288, 0.8757, 0.4161], ["As", 0.3703, 0.6298, 0.4095], ["As", 0.6278, 0.3855, 0.4106], ["As", 0.8797, 0.1243, 0.4165], ["As", 0.6237, 0.8866, 0.4096], ["As", 0.8631, 0.6315, 0.4149], ["Ga", 0.9988, 0.2477, 0.367], ["Ga", 0.251, 0.0028, 0.369], ["Ga", 0.001, 0.7504, 0.3688], ["Ga", 0.2494, 0.5005, 0.3645], ["Ga", 0.4986, 0.2465, 0.369], ["Ga", 0.7543, 0.0067, 0.3664], ["Ga", 0.5029, 0.7536, 0.3661], ["Ga", 0.7537, 0.506, 0.3652], ["As", 0.125, 0.125, 0.3201], ["As", 0.375, 0.375, 0.3201], ["As", 0.125, 0.625, 0.3201], ["As", 0.375, 0.875, 0.3201], ["As", 0.625, 0.125, 0.3201], ["As", 0.875, 0.375, 0.3201], ["As", 0.625, 0.625, 0.3201], ["As", 0.875, 0.875, 0.3201], ["Ga", 0.0, 0.0, 0.2743], ["Ga", 0.25, 0.25, 0.2743], ["Ga", 0.0, 0.5, 0.2743], ["Ga", 0.25, 0.75, 0.2743], ["Ga", 0.5, 0.0, 0.2743], ["Ga", 0.75, 0.25, 0.2743], ["Ga", 0.5, 0.5, 0.2743], ["Ga", 0.75, 0.75, 0.2743], ["As", 0.125, 0.375, 0.2286], ["As", 0.375, 0.125, 0.2286], ["As", 0.125, 0.875, 0.2286], ["As", 0.375, 0.625, 0.2286], ["As", 0.625, 0.375, 0.2286], ["As", 0.875, 0.125, 0.2286], ["As", 0.625, 0.875, 0.2286], ["As", 0.875, 0.625, 0.2286], ["Ga", 0.0, 0.25, 0.1829], ["Ga", 0.25, 0.0, 0.1829], ["Ga", 0.0, 0.75, 0.1829], ["Ga", 0.25, 0.5, 0.1829], ["Ga", 0.5, 0.25, 0.1829], ["Ga", 0.75, 0.0, 0.1829], ["Ga", 0.5, 0.75, 0.1829], ["Ga", 0.75, 0.5, 0.1829], ["As", 0.125, 0.125, 0.1372], ["As", 0.375, 0.375, 0.1372], ["As", 0.125, 0.625, 0.1372], ["As", 0.375, 0.875, 0.1372], ["As", 0.625, 0.125, 0.1372], ["As", 0.875, 0.375, 0.1372], ["As", 0.625, 0.625, 0.1372], ["As", 0.875, 0.875, 0.1372], ["Ga", 0.9984, 0.002, 0.0919], ["Ga", 0.2591, 0.2418, 0.0915], ["Ga", 0.0002, 0.5012, 0.0932], ["Ga", 0.2485, 0.7472, 0.0896], ["Ga", 0.5036, 0.9996, 0.0892], ["Ga", 0.7496, 0.2441, 0.0887], ["Ga", 0.5014, 0.4984, 0.0889], ["Ga", 0.7469, 0.752, 0.0907], ["As", 0.1295, 0.3691, 0.0505], ["As", 0.3839, 0.1249, 0.0393], ["As", 0.1225, 0.8785, 0.0453], ["As", 0.3687, 0.617, 0.0399], ["As", 0.6257, 0.3738, 0.0405], ["As", 0.8648, 0.1039, 0.043], ["As", 0.629, 0.8809, 0.0405], ["As", 0.8707, 0.6195, 0.0481], ["Ga", 0.0048, 0.2378, 0.0109], ["Ga", 0.2757, 0.9737, 0.9993], ["Ga", 0.9689, 0.7693, 0.0038], ["Ga", 0.2474, 0.4702, 0.9979], ["Ga", 0.4857, 0.2735, 0.9904], ["Ga", 0.7536, 0.9769, 0.9779], ["Ga", 0.4906, 0.7583, 0.9995], ["Ga", 0.7871, 0.4639, 0.9959], ["Zr", 0.3707, 0.195, 0.7315], ["O", 0.2943, 0.5163, 0.8622], ["O", 0.0288, 0.1845, 0.9539], ["O", 0.9916, 0.009, 0.623], ["O", 0.235, 0.5059, 0.7843], ["Zr", 0.6397, 0.6614, 0.7028], ["O", 0.839, 0.741, 0.8121], ["O", 0.7073, 0.589, 0.8768], ["Hf", 0.2048, 0.9755, 0.7856], ["O", 0.5735, 0.7282, 0.9457], ["Hf", 0.3716, 0.1396, 0.8528], ["O", 0.0812, 0.589, 0.7162], ["Hf", 0.625, 0.1128, 0.9019], ["O", 0.0576, 0.0639, 0.7816], ["O", 0.7894, 0.8343, 0.5787], ["O", 0.0541, 0.6286, 0.8087], ["O", 0.5059, 0.8072, 0.7002], ["O", 0.1926, 0.9896, 0.947], ["O", 0.2815, 0.7021, 0.5231], ["O", 0.7822, 0.2951, 0.5136], ["Hf", 0.9011, 0.3831, 0.5494], ["O", 0.4384, 0.0426, 0.6967], ["Hf", 0.4896, 0.8067, 0.7903], ["Zr", 0.0652, 0.4841, 0.771], ["O", 0.9302, 0.8625, 0.7333], ["O", 0.6376, 0.7465, 0.5018], ["O", 0.9704, 0.1868, 0.8756], ["O", 0.4066, 0.8499, 0.4795], ["O", 0.0201, 0.3642, 0.716], ["O", 0.9077, 0.7043, 0.8924], ["O", 0.8519, 0.587, 0.9561], ["O", 0.9513, 0.4199, 0.892], ["O", 0.8738, 0.471, 0.8027], ["O", 0.2352, 0.4639, 0.5548], ["O", 0.2906, 0.9968, 0.6397], ["Zr", 0.6406, 0.9304, 0.579], ["O", 0.7747, 0.122, 0.9428], ["O", 0.5873, 0.2071, 0.7396], ["Hf", 0.4101, 0.4593, 0.8085], ["O", 0.7636, 0.0811, 0.5602], ["O", 0.1761, 0.9436, 0.7123], ["O", 0.4951, 0.5427, 0.6844], ["O", 0.7885, 0.9874, 0.8124], ["O", 0.3494, 0.1041, 0.7875], ["O", 0.3178, 0.7871, 0.8867], ["O", 0.2001, 0.1802, 0.7153], ["Hf", 0.1751, 0.8208, 0.9225], ["O", 0.6427, 0.9465, 0.9284], ["O", 0.6647, 0.3729, 0.6547], ["O", 0.8593, 0.8734, 0.4818], ["O", 0.9836, 0.2211, 0.5614], ["Zr", 0.0012, 0.1976, 0.7493], ["O", 0.2307, 0.4732, 0.6527], ["O", 0.0554, 0.318, 0.7995], ["O", 0.5167, 0.8076, 0.58], ["O", 0.3732, 0.8563, 0.9706], ["O", 0.0767, 0.7114, 0.9622], ["Zr", 0.1313, 0.0687, 0.664], ["O", 0.5937, 0.9501, 0.7678], ["O", 0.8147, 0.6342, 0.7343], ["O", 0.4603, 0.5405, 0.5946], ["O", 0.1528, 0.8249, 0.8123], ["Hf", 0.8729, 0.2702, 0.9296], ["O", 0.5381, 0.2271, 0.9356], ["O", 0.6358, 0.7197, 0.7722], ["O", 0.3523, 0.3605, 0.9738], ["O", 0.6944, 0.6364, 0.6405], ["O", 0.1224, 0.6337, 0.4703], ["Zr", 0.6379, 0.4834, 0.6087], ["Hf", 0.1363, 0.602, 0.5331], ["Hf", 0.4768, 0.8577, 0.9087], ["O", 0.5782, 0.3526, 0.5626], ["Hf", 0.6354, 0.4292, 0.8892], ["O", 0.5903, 0.4645, 0.8226], ["O", 0.3445, 0.8699, 0.7605], ["O", 0.92, 0.8003, 0.6513], ["Hf", 0.9492, 0.6995, 0.7042], ["O", 0.7246, 0.8264, 0.7028], ["O", 0.1851, 0.2409, 0.5104], ["Zr", 0.7557, 0.7058, 0.9259], ["Zr", 0.8631, 0.9604, 0.6757], ["O", 0.6039, 0.1777, 0.4766], ["O", 0.2958, 0.7338, 0.6594], ["O", 0.5747, 0.1362, 0.8379], ["O", 0.0024, 0.4691, 0.5094], ["O", 0.7948, 0.5077, 0.5769], ["O", 0.2504, 0.2185, 0.8989], ["O", 0.4888, 0.5574, 0.5078], ["O", 0.1182, 0.6767, 0.8821], ["Hf", 0.906, 0.316, 0.8358], ["Hf", 0.3318, 0.881, 0.691], ["O", 0.9692, 0.1039, 0.695], ["O", 0.4154, 0.3621, 0.7533], ["Zr", 0.0585, 0.4589, 0.6626], ["Hf", 0.7759, 0.8604, 0.7692], ["Hf", 0.6018, 0.9669, 0.7002], ["O", 0.5345, 0.834, 0.8496], ["O", 0.7301, 0.3956, 0.9429], ["Hf", 0.9374, 0.0526, 0.5631], ["O", 0.7483, 0.2776, 0.8727], ["Hf", 0.1119, 0.0989, 0.9012], ["Hf", 0.4773, 0.736, 0.5232], ["O", 0.7583, 0.0342, 0.7266], ["O", 0.4313, 0.2686, 0.6719], ["Zr", 0.8641, 0.688, 0.6018], ["O", 0.3846, 0.3709, 0.4803], ["O", 0.0324, 0.0055, 0.516], ["O", 0.9336, 0.5795, 0.6529], ["O", 0.6481, 0.4991, 0.7422], ["Hf", 0.3191, 0.3907, 0.9078], ["O", 0.6982, 0.9842, 0.6443], ["O", 0.84, 0.2203, 0.7836], ["O", 0.4493, 0.032, 0.8966], ["O", 0.8427, 0.8363, 0.9688], ["O", 0.4808, 0.4594, 0.9111], ["Zr", 0.4139, 0.4202, 0.5438], ["Hf", 0.3607, 0.5805, 0.647], ["Zr", 0.5698, 0.3671, 0.7096], ["O", 0.0532, 0.9092, 0.8877], ["Hf", 0.1643, 0.2942, 0.569], ["Zr", 0.2341, 0.6557, 0.8285], ["O", 0.2215, 0.0414, 0.8493], ["Hf", 0.6886, 0.1147, 0.7867], ["O", 0.4069, 0.6487, 0.8025], ["O", 0.1892, 0.1953, 0.6233], ["O", 0.3522, 0.2689, 0.5747], ["O", 0.9138, 0.3604, 0.9857], ["Zr", 0.7316, 0.5735, 0.799], ["Zr", 0.6274, 0.1806, 0.539], ["Hf", 0.0148, 0.5683, 0.9219], ["O", 0.3943, 0.3169, 0.8475], ["O", 0.5674, 0.9999, 0.5222], ["O", 0.1759, 0.485, 0.9417], ["O", 0.0317, 0.4057, 0.5993], ["O", 0.5334, 0.1021, 0.5948], ["Hf", 0.9927, 0.7765, 0.8427], ["O", 0.0137, 0.6737, 0.5692], ["Zr", 0.3875, 0.1536, 0.6242]]}, "definitions": "The barrier for holes is the channel's valence edge less the insulator's, and that for electrons is the insulator's conduction edge less the channel's. By our own rule, the glass's valence edge passes over one filled level for every 20 anions, which in oxides usually puts it 0.2 to 0.7 eV under the highest, and with nitrogen can put it further. Its conduction edge passes over up to as many empty levels that are spread over fewer than ten atoms.", "run_times": ["r²SCAN and HSE06 on the channel's crystal in our DFT code (8 atoms): 46 s on 16 vCPUs (Intel Xeon).", "melt, quench and vibrations of the glass with PET-MAD, 6 runs (99 atoms): 1,323 to 3,395 s each on 4 vCPUs (AMD EPYC, Intel Xeon).", "r²SCAN relaxation of the glass in our DFT code, 6 runs (99 atoms): 97 to 280 s each on 16 vCPUs (AMD EPYC, Intel Xeon).", "levels of the glass in our DFT code, once with HSE06 and twice with dielectric-dependent PBE0, 6 runs (99 atoms): 339 to 911 s each on 16 vCPUs (AMD EPYC, Intel Xeon).", "melt and quench of the insulator on the channel with PET-MAD, 10 runs (226 atoms): 552 to 1,544 s each on 16 vCPUs (AMD EPYC, Intel Xeon).", "r²SCAN relaxation of the stack in our DFT code, 10 runs (226 atoms): 315 to 813 s each on 16 vCPUs (AMD EPYC, Intel Xeon)."]}